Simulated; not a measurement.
{"formula": "NpAm4O10", "space_group": "I4/mmm", "property": "magnetic ordering temperature, exchange couplings and magnons", "method": {"name": "r²SCAN linear response, with a classical Monte Carlo", "program": "The DFT code and UppASD 6.0.2", "known_error": "Our tests had too few crystals with such spins to give its error, but a weak ferromagnet's temperature can be over ten times too high."}, "notes": ["These values belong to the calculated collinear order, which may well not be the real one, and another order would have others.", "Because of the f moments of Am and Np, none of the figures below is given as a value.", "The spins are turned slightly, with all the electrons free to relax, and the energy is mapped on E = −Σ J e·e over pairs of unit vectors, so a positive J favours parallel spins.", "The response is on a k-mesh of 675 points, with 162 empty bands and a smearing of 0.1 eV.", "The Curie–Weiss temperature is much rougher than an ordering temperature, and can have the wrong sign where couplings compete.", "An element's sites are numbered as they come in the structure.", "The remaining notes are on the crystal's structure and ground state.", "Nearly all the compounds of Am from which the hull is built are copies of like elements' compounds, so a missing competing phase is likelier than usual.", "A partly filled 5f shell has several states in r²SCAN, and a calculation can end in one that is up to 0.1 eV per atom above the lowest, with another gap and another ranking of the magnetic orders. In our tests against measurement, r²SCAN bound trivalent americium too weakly, by about 0.8 eV for each Am atom, and tetravalent by 0.4. So it can make americium divalent where it really isn't.", "The ground state's moments on neptunium and americium are the spins alone, without the orbital moments that spin–orbit coupling brings. The real moments on neptunium and americium, and their order, may be quite different, or they may vanish.", "r²SCAN can give a metal moments that are too large, or that the real one lacks, and can choose the wrong order."], "caution": "Some of these results are doubtful; see the notes after them.", "structure": {"cell": {"a": 3.804, "c": 26.988}, "sites": [["Np", "2a", 0, 0, 0], ["Am", "4e", 0, 0, 0.2002], ["Am", "4e", 0, 0, 0.3992], ["O", "4d", 0, 0.5, 0.25], ["O", "8g", 0, 0.5, 0.0481], ["O", "8g", 0, 0.5, 0.1501]], "relaxed_in": "r²SCAN", "starting_structure": "a guess, made by putting other elements into another crystal's structure, with its cell estimated from like compounds, by learned potentials and a fit to DFT's volumes"}, "values": {"curie_temperature_K": null}, "ground_state": {"method": "r²SCAN", "program": "dft", "energy_above_hull_meV_per_atom": 13, "magnetic_order": "ferromagnetic"}, "notes_on_the_results": {"notes": ["An oxide or a halide without a gap is often a false metal, whose couplings can be far from the real crystal's.", "In this calculation it is a metal. Its spins are Np 2.47, Am1 5.04 and Am2 5.24 μB, with what they induce around them. The moments on O1 (0.18 μB) and O3 (0.16 μB) count as induced, and not as spins. Spin–orbit coupling is left out, and the functional describes the f moments of Am and Np badly, so what follows may be far from the truth.", "The chief couplings in meV, each with the first atom's number of such neighbours: Am1–Am2 +12.4 (4 at 3.80 Å); Am1–Am1 +15.4 (8 at 3.80 Å), +2.1 (4 at 5.38 Å); Np–Np +16.7 (4 at 3.80 Å); Am2–Am2 +11.9 (4 at 3.80 Å); Np–Am2 +9.6 (8 at 3.83 Å). They are chosen by strength, number and nearness, and the strongest left out is Am1–Am2 +2.4 (1 at 5.37 Å).", "All of one atom's couplings add up to: Np +152, Am1 +195, Am2 +154 meV. The model fades them out between 7 and 14 Å, and each sum is of the faded ones, though the chief couplings are given whole.", "In the model this order is stable against every small turn, so no spiral, canting or other order lies lower.", "In a classical Monte Carlo (UppASD) it orders at 541 K, against 677 K in mean field. The Curie–Weiss temperature is +645 K.", "Magnons, by UppASD's linear spin-wave theory without anisotropy: their band is 177 meV wide, and the stiffness D of ħω = Dq² is 208 meV Å². That is an exchange stiffness A of 9.8 pJ/m. The higher magnons would be broadened by the electrons' spin flips.", "The remaining notes are on the crystal's structure and ground state.", "The crystal lies 13 meV per atom above another structure of this formula, one built by analogy in space group C2/m.", "r²SCAN puts the filled 5f levels of neptunium and americium too high and the empty ones too low, which can close a gap, and then makes its magnetic order unreliable. Such salts are usually insulators, so the real crystal may well have a gap.", "Spin–orbit coupling takes the ground state's density of states at the Fermi level from 0.62 to 0.75 per eV per atom."]}, "run_times": {"this_property": ["r²SCAN single point (15 atoms, 81 k-points, spin-polarised, light settings): 90 s on 4 vCPUs (Intel Xeon).", "r²SCAN single point with exchange couplings (15 atoms, 675 k-points, spin-polarised): 76 min on 32 vCPUs (Intel Xeon).", "UppASD, classical Heisenberg Monte Carlo temperature scan with the model's ground state and spin waves (5 spins and 800 couplings per cell, supercells of some thousands of spins): 21 s on 16 vCPUs (Intel Xeon).", "Together these used 41 vCPU-hours."]}}